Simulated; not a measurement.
{"material": "amorphous Ti₀.₆Si₀.₄O₂ on SiGe", "family": "amorphous insulators on silicon, germanium and other cubic channels", "design": {"channel": "SiGe", "host": "Ti", "guest": "Si", "share": 0.4, "nitrogen": 0}, "what": "one periodic stack of amorphous Ti₀.₆Si₀.₄O₂ and SiGe(001), with two interfaces", "formula": "Ti25Ge44O100Si61", "method": "A stack is periodic, with two abrupt interfaces on SiGe(001), and has no native oxide, interlayer, hydrogen or fixed charge. The insulator has just enough extra anions to take the electrons of the faces' cut bonds. The channel is an unstrained, ordered cell of eight atoms, and not a random alloy. The insulator was melted and quenched between the faces by the learned potential PET-MAD, with every mass set to 25 u, under restraints that keep the channel whole, its back bonds free of anions, the anions apart and the film unpolarised. Then r²SCAN relaxed it for up to about eight steps at one k-point, with the channel's inner planes held, and lined up the two sides by the potentials at their atoms. The insulator's edges are medians over 6 cells of the glass alone, which PET-MAD quenched and r²SCAN relaxed. They are from PBE0 with 1/ε∞ of exact exchange, in one snapshot of PET-MAD's zero-point and 300 K vibrations. The channel's edges are HSE06's at r²SCAN's lattice, with the valence edge raised as spin–orbit coupling raises r²SCAN's. The code is our DFT code, but for the channel's lattice and spin–orbit shift and the glass's ε∞, which are VASP's.", "check_against_measurements": {"summary": "This method failed its check, against internal photoemission from one group on 12 channels and photoemission from seven groups on silicon. Between channels, a change in the insulator's conduction edge over the channel's valence edge was 0.68 eV off (root mean square), where 0.5 was allowed and predicting no change gives 0.70. A change of insulator was 0.69 eV off for electrons, against 0.64, and 0.87 for holes, against 0.92. Without silica, both were about twice as far off as predicting no change. Against internal photoemission, the conduction edges of insulators other than silica lay 0.5 eV too low on silicon, on average, and 0.5 eV too high on germanium. Barriers for holes were 0.7 eV too high on average, and Al₂O₃'s and HfO₂'s on silicon 0.9 to 2.3 eV too high. Nine of the alloy channels weren't compared, SiGe among them. The channel's gap, which the barrier for electrons subtracts, is unchecked, as are the density, the permittivity and the bonds.", "properties": {}}, "caveats": ["The potential feels no long-range field, and it sets where the ions near the interface end up, and so the interface's dipole. Melting eight pairs again in r²SCAN moved their mean barriers by up to 0.7 eV, and the standard errors leave that out.", "A stack has a gap if r²SCAN gives it over 0.3 eV at its one k-point. The others are averaged in, and the mean is unsound if they are the majority.", "By our own rule, a cell is partly crystallised if its cations' strongest Bragg peak is over half a perfect crystal's. Glassy ones have 0.15 to 0.4 of it, and some lie between.", "The hybrid's gaps of these glasses can miss those of real films by about 2 eV either way. Silica's is 9.9 eV against a measured 8.9 (Afanas'ev and Stesmans, 2000)."], "this_stack": {"electron_barrier_ev": 0.693, "hole_barrier_ev": 4.545, "r2scan_gap_at_one_k_point_ev": 0.004}, "mean_of_all_stacks": {"electron_barrier_ev": 1.053, "hole_barrier_ev": 4.185, "percent_with_a_gap": 60.0}, "partly_crystallised": false, "strongest_bragg_peak_of_the_cations": 0.202, "mean_atom_of_the_channel_faces": {"bonds_to_insulator_anions": 2.125, "bonds_to_insulator_cations": 0.062, "bonds_along_the_face": 0.0, "share_with_under_four_bonds": 0.062}, "largest_force_left_ev_angstrom": 0.11, "quench_ps": 13.8, "structure_from_learned_potential": {"lattice_angstrom": [[11.106, 0.0, 0.0], [0.0, 11.106, 0.0], [0.0, 0.0, 32.366]], "sites_fractional": [["Si", 0.0068, 0.0699, 0.4372], ["Ge", 0.2476, 0.2324, 0.4185], ["Si", 0.1255, 0.5346, 0.4474], ["Ge", 0.2599, 0.7797, 0.4192], ["Si", 0.4817, 0.9884, 0.4456], ["Ge", 0.6972, 0.2118, 0.4261], ["Si", 0.5268, 0.521, 0.4303], ["Ge", 0.7318, 0.712, 0.4123], ["Si", 0.1265, 0.3941, 0.3883], ["Ge", 0.3894, 0.1013, 0.3858], ["Si", 0.1029, 0.8969, 0.3893], ["Ge", 0.3858, 0.6286, 0.3858], ["Si", 0.6103, 0.3727, 0.3857], ["Ge", 0.8679, 0.1331, 0.3852], ["Si", 0.61, 0.8802, 0.391], ["Ge", 0.9069, 0.6018, 0.3897], ["Si", 0.0029, 0.2592, 0.345], ["Ge", 0.2416, 0.9993, 0.3434], ["Si", 0.0009, 0.753, 0.3452], ["Ge", 0.2533, 0.5049, 0.343], ["Si", 0.4967, 0.2448, 0.3431], ["Ge", 0.7444, 0.995, 0.3449], ["Si", 0.5066, 0.7532, 0.3431], ["Ge", 0.748, 0.4997, 0.3452], ["Si", 0.1223, 0.125, 0.3002], ["Ge", 0.3778, 0.375, 0.3002], ["Si", 0.1223, 0.625, 0.3002], ["Ge", 0.3778, 0.875, 0.3002], ["Si", 0.6223, 0.125, 0.3002], ["Ge", 0.8778, 0.375, 0.3002], ["Si", 0.6223, 0.625, 0.3002], ["Ge", 0.8778, 0.875, 0.3002], ["Si", 0.0027, 0.0, 0.2574], ["Ge", 0.2472, 0.25, 0.2574], ["Si", 0.0027, 0.5, 0.2574], ["Ge", 0.2472, 0.75, 0.2574], ["Si", 0.5027, 0.0, 0.2574], ["Ge", 0.7472, 0.25, 0.2574], ["Si", 0.5027, 0.5, 0.2574], ["Ge", 0.7472, 0.75, 0.2574], ["Si", 0.1223, 0.375, 0.2145], ["Ge", 0.3778, 0.125, 0.2145], ["Si", 0.1223, 0.875, 0.2145], ["Ge", 0.3778, 0.625, 0.2145], ["Si", 0.6223, 0.375, 0.2145], ["Ge", 0.8778, 0.125, 0.2145], ["Si", 0.6223, 0.875, 0.2145], ["Ge", 0.8778, 0.625, 0.2145], ["Si", 0.0027, 0.25, 0.1716], ["Ge", 0.2472, 0.0, 0.1716], ["Si", 0.0027, 0.75, 0.1716], ["Ge", 0.2472, 0.5, 0.1716], ["Si", 0.5027, 0.25, 0.1716], ["Ge", 0.7472, 0.0, 0.1716], ["Si", 0.5027, 0.75, 0.1716], ["Ge", 0.7472, 0.5, 0.1716], ["Si", 0.1223, 0.125, 0.1287], ["Ge", 0.3778, 0.375, 0.1287], ["Si", 0.1223, 0.625, 0.1287], ["Ge", 0.3778, 0.875, 0.1287], ["Si", 0.6223, 0.125, 0.1287], ["Ge", 0.8778, 0.375, 0.1287], ["Si", 0.6223, 0.625, 0.1287], ["Ge", 0.8778, 0.875, 0.1287], ["Si", 0.9981, 1.0, 0.0857], ["Ge", 0.2552, 0.2437, 0.0868], ["Si", 0.9981, 0.5065, 0.0874], ["Ge", 0.2478, 0.7483, 0.0846], ["Si", 0.5018, 0.002, 0.0853], ["Ge", 0.7456, 0.2529, 0.0858], ["Si", 0.4985, 0.5023, 0.0839], ["Ge", 0.7499, 0.752, 0.086], ["Si", 0.123, 0.3744, 0.0516], ["Ge", 0.3857, 0.1264, 0.04], ["Si", 0.1109, 0.8659, 0.0442], ["Ge", 0.3734, 0.6248, 0.0378], ["Si", 0.6237, 0.3782, 0.0422], ["Ge", 0.8777, 0.1323, 0.0432], ["Si", 0.624, 0.8792, 0.0437], ["Ge", 0.8972, 0.6478, 0.0432], ["Si", 0.0271, 0.2438, 0.0073], ["Ge", 0.2218, 0.0144, 0.0049], ["Si", 0.0623, 0.7193, 0.9893], ["Ge", 0.22, 0.4927, 0.0003], ["Si", 0.5243, 0.2403, 0.9975], ["Ge", 0.7302, 0.0301, 0.0003], ["Si", 0.5281, 0.7351, 0.002], ["Ge", 0.7459, 0.5319, 0.0066], ["O", 0.4246, 0.2788, 0.8174], ["Si", 0.3502, 0.3965, 0.4855], ["O", 0.0772, 0.6359, 0.8093], ["O", 0.7716, 0.0962, 0.611], ["Ti", 0.2324, 0.664, 0.7945], ["O", 0.0115, 0.5636, 0.6225], ["Ti", 0.2144, 0.314, 0.7312], ["Ti", 0.0847, 0.1664, 0.6498], ["Ti", 0.763, 0.5452, 0.5779], ["O", 0.4695, 0.9936, 0.4969], ["O", 0.3417, 0.2179, 0.7422], ["O", 0.6372, 0.4768, 0.6594], ["O", 0.7484, 0.6594, 0.6177], ["O", 0.2478, 0.4878, 0.4695], ["Ti", 0.5622, 0.7974, 0.9067], ["O", 0.2361, 0.0197, 0.8663], ["Si", 0.302, 0.3582, 0.6514], ["O", 0.497, 0.8002, 0.958], ["O", 0.622, 0.1404, 0.9825], ["Si", 0.8594, 0.2106, 0.5023], ["O", 0.5089, 0.4941, 0.8231], ["O", 0.3704, 0.8767, 0.4429], ["O", 0.3186, 0.24, 0.897], ["O", 0.3178, 0.8226, 0.8064], ["Ti", 0.4911, 0.2375, 0.7664], ["O", 0.9892, 0.0154, 0.8093], ["Ti", 0.9121, 0.8926, 0.7827], ["Ti", 0.7991, 0.4981, 0.9017], ["Ti", 0.4837, 0.6611, 0.5695], ["O", 0.8254, 0.4177, 0.6078], ["O", 0.57, 0.1859, 0.867], ["Ti", 0.1509, 0.9136, 0.7087], ["Si", 0.7739, 0.1127, 0.66], ["O", 0.7736, 0.8979, 0.7518], ["Ti", 0.8324, 0.9192, 0.9044], ["Si", 0.6788, 0.1358, 0.5741], ["O", 0.1742, 0.3869, 0.7803], ["O", 0.6487, 0.4406, 0.8892], ["O", 0.2453, 0.9799, 0.7494], ["O", 0.1457, 0.679, 0.4449], ["O", 0.4726, 0.8952, 0.7461], ["O", 0.2687, 0.4391, 0.6943], ["O", 0.4421, 0.3268, 0.6514], ["Si", 0.357, 0.3541, 0.9265], ["O", 0.9198, 0.4321, 0.6825], ["O", 0.6055, 0.1309, 0.7871], ["Ti", 0.0682, 0.0499, 0.8569], ["O", 0.0222, 0.1677, 0.8908], ["O", 0.0123, 0.497, 0.4758], ["O", 0.2113, 0.9847, 0.9505], ["O", 0.1221, 0.7845, 0.6014], ["O", 0.5983, 0.6647, 0.772], ["Si", 0.9897, 0.4541, 0.5229], ["Si", 0.3613, 0.9359, 0.7747], ["O", 0.7258, 0.3449, 0.8175], ["O", 0.4112, 0.4529, 0.8945], ["O", 0.0823, 0.5725, 0.9884], ["O", 0.9352, 0.0975, 0.481], ["O", 0.6256, 0.6316, 0.9916], ["Si", 0.1067, 0.331, 0.8205], ["O", 0.5985, 0.0975, 0.4451], ["O", 0.3474, 0.9497, 0.5721], ["O", 0.1326, 0.1397, 0.4418], ["Si", 0.0724, 0.6911, 0.637], ["O", 0.3995, 0.0316, 0.8125], ["O", 0.1934, 0.6516, 0.663], ["O", 0.9719, 0.7668, 0.6643], ["O", 0.2228, 0.7353, 0.7384], ["O", 0.2462, 0.8982, 0.6621], ["O", 0.9981, 0.3112, 0.9644], ["Ti", 0.3422, 0.8932, 0.8602], ["O", 0.619, 0.2624, 0.5909], ["O", 0.7973, 0.9776, 0.6765], ["O", 0.9899, 0.7888, 0.9521], ["O", 0.7965, 0.9899, 0.9518], ["O", 0.8739, 0.5203, 0.7929], ["O", 0.2596, 0.4242, 0.6107], ["Si", 0.952, 0.4329, 0.6329], ["O", 0.4963, 0.6734, 0.8791], ["O", 0.883, 0.5424, 0.5394], ["O", 0.575, 0.0352, 0.5673], ["O", 0.5129, 0.8064, 0.5459], ["Si", 0.4287, 0.557, 0.8596], ["O", 0.6111, 0.8858, 0.8129], ["O", 0.9658, 0.3082, 0.8105], ["Ti", 0.6181, 0.8258, 0.7631], ["O", 0.1993, 0.7571, 0.9709], ["O", 0.4945, 0.9338, 0.8818], ["O", 0.8837, 0.7602, 0.813], ["Si", 0.9207, 0.307, 0.7077], ["O", 0.0071, 0.9256, 0.8892], ["Ti", 0.326, 0.1714, 0.8465], ["Ti", 0.2976, 0.6205, 0.7051], ["Si", 0.474, 0.9489, 0.5445], ["Si", 0.8478, 0.3759, 0.7924], ["O", 0.4597, 0.3089, 0.9588], ["Ti", 0.4997, 0.5414, 0.7589], ["Ti", 0.1431, 0.8525, 0.9292], ["O", 0.7581, 0.0088, 0.8639], ["O", 0.6065, 0.5534, 0.5594], ["Ti", 0.6008, 0.3235, 0.6427], ["O", 0.2318, 0.2362, 0.666], ["O", 0.3345, 0.382, 0.5348], ["O", 0.2426, 0.408, 0.9517], ["O", 0.477, 0.4619, 0.4731], ["O", 0.8967, 0.5979, 0.8693], ["O", 0.5033, 0.6868, 0.6245], ["O", 0.8811, 0.362, 0.8933], ["Ti", 0.6293, 0.6408, 0.6571], ["O", 0.3313, 0.5566, 0.7631], ["O", 0.1734, 0.1968, 0.8248], ["Ti", 0.5919, 0.3462, 0.8489], ["O", 0.0576, 0.2701, 0.72], ["O", 0.1153, 0.4724, 0.5487], ["O", 0.948, 0.3124, 0.5228], ["O", 0.465, 0.6144, 0.7043], ["O", 0.7247, 0.7929, 0.9056], ["O", 0.0749, 0.0413, 0.6899], ["O", 0.8905, 0.193, 0.6764], ["O", 0.8309, 0.3222, 0.7461], ["Ti", 0.0269, 0.3199, 0.9087], ["Ti", 0.2178, 0.9211, 0.6072], ["O", 0.119, 0.3931, 0.8653], ["O", 0.6605, 0.1963, 0.6745], ["O", 0.7109, 0.7425, 0.6965], ["O", 0.5441, 0.383, 0.7493], ["O", 0.8025, 0.513, 0.9557], ["O", 0.335, 0.2689, 0.4635], ["O", 0.1283, 0.0633, 0.6099], ["O", 0.7768, 0.2786, 0.4683], ["O", 0.7672, 0.1532, 0.5354], ["Si", 0.2556, 0.4737, 0.5633], ["Ti", 0.848, 0.8357, 0.6959], ["O", 0.6339, 0.6157, 0.4423], ["Ti", 0.6123, 0.0461, 0.8374], ["O", 0.3287, 0.6007, 0.5623], ["O", 0.9946, 0.8545, 0.7365], ["O", 0.3026, 0.6013, 0.8406], ["Si", 0.9342, 0.6251, 0.8221], ["O", 0.1301, 0.1449, 0.0003], ["O", 0.2534, 0.7957, 0.8895], ["O", 0.0339, 0.313, 0.6259]]}, "structure_after_r2scan": {"lattice_angstrom": [[11.106, 0.0, 0.0], [0.0, 11.106, 0.0], [0.0, 0.0, 32.366]], "sites_fractional": [["Si", 0.0156, 0.0559, 0.4328], ["Ge", 0.2536, 0.225, 0.4168], ["Si", 0.1429, 0.5196, 0.4474], ["Ge", 0.2639, 0.7721, 0.4194], ["Si", 0.4965, 0.9732, 0.4442], ["Ge", 0.7048, 0.2051, 0.4259], ["Si", 0.534, 0.5114, 0.4286], ["Ge", 0.7389, 0.7012, 0.4105], ["Si", 0.1352, 0.3887, 0.3879], ["Ge", 0.3937, 0.095, 0.3841], ["Si", 0.1074, 0.8877, 0.389], ["Ge", 0.3905, 0.6229, 0.3862], ["Si", 0.6161, 0.3647, 0.385], ["Ge", 0.8723, 0.1278, 0.384], ["Si", 0.619, 0.8715, 0.3902], ["Ge", 0.912, 0.5926, 0.3886], ["Si", 0.0037, 0.2591, 0.3452], ["Ge", 0.2412, 0.9962, 0.343], ["Si", 0.9992, 0.7495, 0.3449], ["Ge", 0.2546, 0.5044, 0.3425], ["Si", 0.4964, 0.2426, 0.3425], ["Ge", 0.7448, 0.994, 0.3441], ["Si", 0.5063, 0.7513, 0.343], ["Ge", 0.7466, 0.4977, 0.3447], ["Si", 0.1223, 0.125, 0.3002], ["Ge", 0.3778, 0.375, 0.3002], ["Si", 0.1223, 0.625, 0.3002], ["Ge", 0.3778, 0.875, 0.3002], ["Si", 0.6223, 0.125, 0.3002], ["Ge", 0.8778, 0.375, 0.3002], ["Si", 0.6223, 0.625, 0.3002], ["Ge", 0.8778, 0.875, 0.3002], ["Si", 0.0027, 0.0, 0.2574], ["Ge", 0.2472, 0.25, 0.2574], ["Si", 0.0027, 0.5, 0.2574], ["Ge", 0.2472, 0.75, 0.2574], ["Si", 0.5027, 0.0, 0.2574], ["Ge", 0.7472, 0.25, 0.2574], ["Si", 0.5027, 0.5, 0.2574], ["Ge", 0.7472, 0.75, 0.2574], ["Si", 0.1223, 0.375, 0.2145], ["Ge", 0.3778, 0.125, 0.2145], ["Si", 0.1223, 0.875, 0.2145], ["Ge", 0.3778, 0.625, 0.2145], ["Si", 0.6223, 0.375, 0.2145], ["Ge", 0.8778, 0.125, 0.2145], ["Si", 0.6223, 0.875, 0.2145], ["Ge", 0.8778, 0.625, 0.2145], ["Si", 0.0027, 0.25, 0.1716], ["Ge", 0.2472, 0.0, 0.1716], ["Si", 0.0027, 0.75, 0.1716], ["Ge", 0.2472, 0.5, 0.1716], ["Si", 0.5027, 0.25, 0.1716], ["Ge", 0.7472, 0.0, 0.1716], ["Si", 0.5027, 0.75, 0.1716], ["Ge", 0.7472, 0.5, 0.1716], ["Si", 0.1223, 0.125, 0.1287], ["Ge", 0.3778, 0.375, 0.1287], ["Si", 0.1223, 0.625, 0.1287], ["Ge", 0.3778, 0.875, 0.1287], ["Si", 0.6223, 0.125, 0.1287], ["Ge", 0.8778, 0.375, 0.1287], ["Si", 0.6223, 0.625, 0.1287], ["Ge", 0.8778, 0.875, 0.1287], ["Si", 0.0001, 0.9983, 0.0858], ["Ge", 0.2558, 0.2429, 0.0869], ["Si", 0.9983, 0.5057, 0.087], ["Ge", 0.2481, 0.748, 0.0843], ["Si", 0.5015, 0.0001, 0.0855], ["Ge", 0.7471, 0.251, 0.0863], ["Si", 0.4985, 0.5007, 0.0834], ["Ge", 0.7518, 0.7492, 0.0857], ["Si", 0.1228, 0.3718, 0.0513], ["Ge", 0.385, 0.1237, 0.0395], ["Si", 0.1119, 0.8653, 0.0431], ["Ge", 0.3721, 0.6229, 0.0364], ["Si", 0.6233, 0.372, 0.0422], ["Ge", 0.8791, 0.1297, 0.0433], ["Si", 0.6216, 0.8731, 0.0442], ["Ge", 0.8938, 0.6408, 0.0408], ["Si", 0.0299, 0.2389, 0.0073], ["Ge", 0.2228, 0.0124, 0.0042], ["Si", 0.0544, 0.716, 0.9908], ["Ge", 0.219, 0.4896, 0.0003], ["Si", 0.53, 0.2305, 0.9983], ["Ge", 0.7315, 0.0199, 0.0033], ["Si", 0.531, 0.7282, 0.0007], ["Ge", 0.744, 0.5214, 0.0066], ["O", 0.4459, 0.2478, 0.8241], ["Si", 0.366, 0.3823, 0.4842], ["O", 0.0906, 0.6176, 0.8087], ["O", 0.7981, 0.0649, 0.6098], ["Ti", 0.2458, 0.6385, 0.7932], ["O", 0.0365, 0.5332, 0.6235], ["Ti", 0.2285, 0.2955, 0.7387], ["Ti", 0.1103, 0.1272, 0.6451], ["Ti", 0.7836, 0.5022, 0.5761], ["O", 0.4999, 0.9586, 0.4957], ["O", 0.3459, 0.1924, 0.7472], ["O", 0.6654, 0.4398, 0.6538], ["O", 0.7797, 0.6233, 0.6129], ["O", 0.2671, 0.4804, 0.4701], ["Ti", 0.579, 0.7812, 0.9056], ["O", 0.232, 0.9949, 0.8655], ["Si", 0.3194, 0.317, 0.6517], ["O", 0.5064, 0.7905, 0.9553], ["O", 0.6268, 0.1295, 0.9827], ["Si", 0.8744, 0.1864, 0.5006], ["O", 0.5161, 0.4718, 0.8234], ["O", 0.3712, 0.8794, 0.4403], ["O", 0.324, 0.2248, 0.8998], ["O", 0.3209, 0.8006, 0.8056], ["Ti", 0.5011, 0.1961, 0.774], ["O", 0.9831, 0.9927, 0.8093], ["Ti", 0.9154, 0.8666, 0.7826], ["Ti", 0.8041, 0.4856, 0.902], ["Ti", 0.5086, 0.6266, 0.57], ["O", 0.8563, 0.3808, 0.6061], ["O", 0.6165, 0.17, 0.8717], ["Ti", 0.1612, 0.8727, 0.7027], ["Si", 0.7991, 0.0786, 0.6593], ["O", 0.7814, 0.8603, 0.7484], ["Ti", 0.8579, 0.8743, 0.9161], ["Si", 0.702, 0.1016, 0.5737], ["O", 0.1779, 0.3702, 0.786], ["O", 0.6548, 0.4335, 0.8875], ["O", 0.2545, 0.9423, 0.7427], ["O", 0.1521, 0.665, 0.4444], ["O", 0.4853, 0.867, 0.7489], ["O", 0.2789, 0.3974, 0.6936], ["O", 0.4622, 0.2952, 0.6543], ["Si", 0.3625, 0.342, 0.928], ["O", 0.9474, 0.3974, 0.6816], ["O", 0.6194, 0.0978, 0.7931], ["Ti", 0.0659, 0.0307, 0.8567], ["O", 0.016, 0.1414, 0.8934], ["O", 0.0332, 0.4721, 0.4758], ["O", 0.2237, 0.9752, 0.9499], ["O", 0.1458, 0.7473, 0.5978], ["O", 0.6101, 0.637, 0.7708], ["Si", 0.0123, 0.4245, 0.5222], ["Si", 0.3647, 0.91, 0.7727], ["O", 0.7351, 0.3289, 0.8145], ["O", 0.4169, 0.4397, 0.8958], ["O", 0.0822, 0.5689, 0.9874], ["O", 0.9441, 0.0736, 0.4773], ["O", 0.6267, 0.6231, 0.9904], ["Si", 0.11, 0.3062, 0.8247], ["O", 0.6015, 0.0918, 0.4437], ["O", 0.3723, 0.9152, 0.5693], ["O", 0.1354, 0.1354, 0.439], ["Si", 0.1057, 0.6583, 0.636], ["O", 0.3924, 0.0137, 0.8078], ["O", 0.2298, 0.6152, 0.6589], ["O", 0.0234, 0.7437, 0.6673], ["O", 0.2392, 0.6981, 0.7358], ["O", 0.2665, 0.8661, 0.6575], ["O", 0.9952, 0.3089, 0.9651], ["Ti", 0.3541, 0.8813, 0.8588], ["O", 0.6367, 0.2252, 0.5912], ["O", 0.8218, 0.9416, 0.6743], ["O", 0.9847, 0.7829, 0.9508], ["O", 0.8017, 0.9626, 0.9567], ["O", 0.894, 0.4948, 0.7906], ["O", 0.2842, 0.3862, 0.6104], ["Si", 0.9803, 0.3992, 0.6323], ["O", 0.5116, 0.6575, 0.8778], ["O", 0.904, 0.5112, 0.5388], ["O", 0.6018, 0.9975, 0.5667], ["O", 0.5391, 0.7698, 0.5447], ["Si", 0.4412, 0.539, 0.8603], ["O", 0.6351, 0.857, 0.8177], ["O", 0.9708, 0.2806, 0.8132], ["Ti", 0.6286, 0.8, 0.7684], ["O", 0.1933, 0.7506, 0.9712], ["O", 0.5138, 0.9228, 0.8804], ["O", 0.891, 0.7317, 0.8115], ["Si", 0.946, 0.2733, 0.7077], ["O", 0.0207, 0.9002, 0.8886], ["Ti", 0.3276, 0.1432, 0.851], ["Ti", 0.3189, 0.5794, 0.7049], ["Si", 0.5006, 0.9128, 0.5431], ["Si", 0.861, 0.3516, 0.7913], ["O", 0.4697, 0.298, 0.9587], ["Ti", 0.5144, 0.5041, 0.7615], ["Ti", 0.1579, 0.8435, 0.9276], ["O", 0.7779, 0.9712, 0.8716], ["O", 0.624, 0.5142, 0.5589], ["Ti", 0.6184, 0.2841, 0.643], ["O", 0.2581, 0.1865, 0.659], ["O", 0.3556, 0.3587, 0.5333], ["O", 0.2531, 0.4012, 0.954], ["O", 0.4925, 0.447, 0.4717], ["O", 0.9125, 0.572, 0.8683], ["O", 0.5357, 0.6577, 0.6246], ["O", 0.8725, 0.3407, 0.8936], ["Ti", 0.6655, 0.6037, 0.6533], ["O", 0.3438, 0.5198, 0.763], ["O", 0.1726, 0.1724, 0.8271], ["Ti", 0.6097, 0.3224, 0.8501], ["O", 0.0825, 0.2372, 0.7211], ["O", 0.1365, 0.4419, 0.5492], ["O", 0.9689, 0.2835, 0.5209], ["O", 0.4815, 0.5695, 0.7048], ["O", 0.7403, 0.7567, 0.911], ["O", 0.0876, 0.0028, 0.6844], ["O", 0.9127, 0.1604, 0.6763], ["O", 0.8532, 0.2939, 0.7451], ["Ti", 0.0165, 0.2952, 0.9096], ["Ti", 0.2387, 0.8861, 0.6032], ["O", 0.1172, 0.3689, 0.8694], ["O", 0.6823, 0.1574, 0.6734], ["O", 0.7585, 0.693, 0.6913], ["O", 0.5515, 0.3441, 0.7534], ["O", 0.806, 0.5003, 0.9559], ["O", 0.3437, 0.2571, 0.4614], ["O", 0.1448, 0.024, 0.6037], ["O", 0.7878, 0.2609, 0.4695], ["O", 0.7865, 0.1263, 0.5346], ["Si", 0.2774, 0.4432, 0.5642], ["Ti", 0.8763, 0.8027, 0.6957], ["O", 0.6388, 0.6083, 0.4402], ["Ti", 0.6417, 0.0185, 0.8476], ["O", 0.3509, 0.5707, 0.5652], ["O", 0.0061, 0.8291, 0.738], ["O", 0.3166, 0.5843, 0.84], ["Si", 0.9482, 0.5997, 0.8211], ["O", 0.1282, 0.1393, 0.9951], ["O", 0.2779, 0.7831, 0.8923], ["O", 0.0608, 0.2786, 0.6248]]}, "definitions": "The barrier for holes is the channel's valence edge less the insulator's, and that for electrons is the insulator's conduction edge less the channel's. By our own rule, the glass's valence edge passes over one filled level for every 20 anions, which in oxides usually puts it 0.2 to 0.7 eV under the highest, and with nitrogen can put it further. Its conduction edge passes over up to as many empty levels that are spread over fewer than ten atoms.", "run_times": ["r²SCAN and HSE06 on the channel's crystal in our DFT code (8 atoms): 40 s on 16 vCPUs (AMD EPYC).", "melt, quench and vibrations of the glass with PET-MAD, 6 runs (105 atoms): 3,016 to 3,149 s each on 4 vCPUs (AMD EPYC).", "r²SCAN relaxation of the glass in our DFT code, 6 runs (105 atoms): 225 to 812 s each on 16 vCPUs (AMD EPYC, Intel Xeon).", "levels of the glass in our DFT code, once with HSE06 and twice with dielectric-dependent PBE0, 6 runs (105 atoms): 251 to 456 s each on 16 vCPUs (AMD EPYC, Intel Xeon).", "melt and quench of the insulator on the channel with PET-MAD, 10 runs (230 atoms): 856 to 1,502 s each on 16 vCPUs (AMD EPYC).", "r²SCAN relaxation of the stack in our DFT code, 10 runs (230 atoms): 197 to 857 s each on 16 vCPUs (AMD EPYC, Intel Xeon)."]}